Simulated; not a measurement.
{"step": "CH3CH2CHC* → CH3CHCHC* + H*", "face": "HfSi(210)", "about": "Part of a network of reactions for the thermal atomic layer deposition of HfSi on itself. The slab was cut from the crystal at rev-vdW-DF2's lattice (a = 6.878, b = 3.778, c = 5.234 Å), and is 6.0 Å thick, with its lowest 42% of atoms held and Si outermost. In rev-vdW-DF2 it had the lowest surface energy of 39 endings of 9 low-index faces that aren't polar, each in its smallest cell, at chemical potentials midway between those of the film's equilibria with its two neighbouring solids. In rev-vdW-DF2's tests of this slab with Cl, CO and an adatom, a finer k-mesh than the energies' moved an energy of adsorption by up to 0.004 eV (0.2%), a wider cell (where the site was the same) by 0.009 eV (0.5%), and more held layers by 0.07 eV (4.1%), where the percentages are of those energies' mean size.", "method": "Plane-wave PAW DFT in our DFT code. rev-vdW-DF2 made the structures and vibrations, from starts that learned potentials proposed, and r²SCAN+rVV10, optB88-vdW and RPBE are single points on those structures. optB88-vdW is close kin to rev-vdW-DF2, so their agreement shows little, and RPBE has no dispersion, so it binds large fragments too weakly. A star marks what is adsorbed. Each fragment is alone in its cell on a clean face, where a film that grows is crowded and rough. Energies are electronic, with no zero-point energy unless they say so. The slab is Hf24Si24, with its lowest 20 atoms held, in a cell of 1.07 nm² by 22.5 Å, with a dipole correction. Its k-mesh is 2×2 shifted for structures and 3×3 for energies, which are extrapolated from a Gaussian smearing of 0.2 eV. Each energy had a search for lower electronic states. rev-vdW-DF2's also tested for a magnet, and the other methods have spin only where it found one. Wavenumbers are with the slab held still, so by the reduced mass the stretch of a bond to one of its atoms is too low, by up to about half where that atom is much the lighter. Reactants and products are each at their lowest found, and apart, from runs that aren't among those timed here. Atoms count as bonded within 1.22 times the sum of their covalent radii plus 0.1 Å, and hollows of different stacking aren't told apart.", "search": "The learned potential PET-MAD began 18 scans and 40 guesses with the bonds half made, and refined the lowest, which it also tried at 24 other places. Another learned potential climbed from 32 copies of the lowest tops. DFT tried 4 of the lowest paths, and a lower one may exist. Moves between sites and conformers are taken to be faster than the step. One calculator jumped between all these structures, which is the likely cause of any warning on its trajectory's energy.", "known_errors": ["Against 15 barriers of small molecules on Ru, Rh, Ir and NiAl, derived from measurements (three are those of functionals that match molecular beams, one of them RPBE), the mean absolute error was 0.41 eV (46% of the mean size) in rev-vdW-DF2, 0.50 (55%) in r²SCAN+rVV10, 0.35 (39%) in optB88-vdW and 0.16 (18%) in RPBE. On average rev-vdW-DF2 put the 7 from the gas 0.56 eV (77%) too low, the 5 splittings on the surface 0.29 eV (31%) too low and the 3 recombinations 0.28 eV (22%) too high. In rev-vdW-DF2, 29 differences between them of over 0.2 eV (0.87 on average) were 58% off, and 86% had the right sign. So rev-vdW-DF2 missed our pass mark (0.2 eV and 25%, with differences under 50% off and 85% right in sign). RPBE met it. Trends between faces are barely tested. No measured case had a halogen, a precursor or a large ligand, or was on Mo or a silicide.", "A random 162 steps were searched again on PET-MAD alone, about three times as hard and from another seed. In rev-vdW-DF2 its top was over 0.1 eV lower (about 14% of a typical barrier) in 24, and that much higher in 11. Only 10 of the lower ones were converged saddles that lead to the products, and those were at most 0.5 eV lower.", "As a test of the program alone, VASP made r²SCAN+rVV10 single points on the same structures for 1099 steps of smaller fragments without spin. Its barriers differed from our DFT code's by a mean 0.004 eV (0.6% of their mean size), and by at most 0.03."], "outcome": "The top is a saddle that was converged on DFT's forces, with a negative curvature along its mode. DFT relaxations from its two sides gave the structures before and after it. Those could stop at 0.05 eV/Å, so either may be a shelf and no true minimum.", "top_above_the_reactants_eV": {"rev-vdW-DF2": 0.49, "r²SCAN+rVV10": 0.5, "optB88-vdW": 0.56, "RPBE": 0.59, "range": "0.10 eV, 19% of their mean size (0.07 eV without RPBE)"}, "reaction_energy_eV": {"rev-vdW-DF2": 0.01, "r²SCAN+rVV10": 0.02, "optB88-vdW": 0.04, "RPBE": 0.13, "range": "0.12 eV, of values near zero (0.03 eV without RPBE)", "signs": "too near zero to tell"}, "rates": {"about": "By transition-state theory, at kT/h over the highest in free energy of the top and the two sides, with no tunnelling, diffusion or count of equivalent paths. Where two fragments meet, a constant is per site, and is to be multiplied by both coverages. The adsorbate's atoms vibrate harmonically on a rigid slab, with imaginary modes and those under 50 cm⁻¹ raised to that, which understates the entropy of what is loosely bound.", "°C": [200, 300, 400], "forward": {"rev-vdW-DF2_zero_point_change_to_the_top_eV": -0.13, "rev-vdW-DF2_prefactor_over_the_top_at_300_°C_per_s": "2.5e+12", "log10_rate_constant_per_s": {"rev-vdW-DF2": [8.5, 9.2, 9.8], "r²SCAN+rVV10": [8.4, 9.1, 9.6], "optB88-vdW": [7.8, 8.6, 9.2], "RPBE": [7.4, 8.3, 9.0], "range": [1.1, 0.9, 0.8], "range_without_RPBE": [0.7, 0.6, 0.6]}}, "backward": {"rev-vdW-DF2_zero_point_change_to_the_top_eV": -0.01, "rev-vdW-DF2_prefactor_over_the_top_at_300_°C_per_s": "4.2e+12", "log10_rate_constant_per_s": {"rev-vdW-DF2": [7.6, 8.5, 9.1], "r²SCAN+rVV10": [7.5, 8.5, 9.1], "optB88-vdW": [7.2, 8.2, 8.8], "RPBE": [7.8, 8.6, 9.2], "range": [0.6, 0.4, 0.4], "range_without_RPBE": [0.4, 0.3, 0.3]}}}, "in_rev-vdW-DF2": {"apart": {"CH3CH2CHC*": "C to 2 Hf and 1 Si; C to 1 Hf", "CH3CHCHC*": "C to 2 Hf and 1 Si; C to 1 Hf (×2)", "H*": "H to 2 Hf"}, "along_the_path": {"before": {"eV_against_the_top_on_the_structures_mesh": -0.45, "parting_C4–H5_Å": 1.15, "bonded": "C to 2 Hf and 1 Si; C to 1 Hf (×2); H to 1 Hf"}, "top": {"eV_against_the_top_on_the_structures_mesh": 0.0, "parting_C4–H5_Å": 1.63, "bonded": "C to 2 Hf and 1 Si; C to 1 Hf (×2); H to 1 Hf and 1 Si"}, "after": {"eV_against_the_top_on_the_structures_mesh": -0.12, "parting_C4–H5_Å": 2.21, "bonded": "C to 2 Hf and 1 Si; C to 1 Hf (×2); H to 1 Hf and 1 Si"}}, "at_the_top": {"bonds_to_the_slab_Å": {"C1–Si(s)": [1.89], "C1–Hf(s)": [2.22, 2.34], "C2–Hf(s)": [2.42], "C4–Hf(s)": [2.53], "H5–Si(s)": [1.89], "H5–Hf(s)": [1.96]}, "own_bonds_Å": {"C1–C2": 1.41, "C2–C4": 1.43, "C4–C7": 1.51}, "bader_charge_e": -1.72, "bader_charges_e": {"C1": -1.31, "C2": -0.12, "C4": -0.15, "C7": 0.04}, "work_function_eV": {"clean": 4.4, "with_it": 4.04}, "d_band_centre_of_the_bonded_atoms_when_clean_eV": 1.42, "largest_move_of_a_slab_atom_Å": 0.15, "wavenumbers_cm-1": "860i 66 135 180 248 258 326 340 461 475 612 723 850 907 961 1034 1079 1150 1238 1272 1362 1405 1434 1446 1498 2936 2964 2975 3000 3012", "structure_Å": "C1 0.00 0.00 0.83; C2 -0.98 -0.32 1.80; H3 -1.03 -1.37 2.14; C4 -2.06 0.51 2.21; H5 -3.31 0.48 1.16; H6 -1.87 1.60 2.17; C7 -2.96 0.06 3.34; H8 -3.22 -1.01 3.23; H9 -3.90 0.63 3.37; H10 -2.45 0.19 4.31; Hf(s) 1.02 -1.11 -0.81; Hf(s) -2.03 0.26 -0.30; Si(s) 0.34 1.69 0.05; Si(s) -4.77 0.21 0.00"}}, "run_times": ["a search for a fragment's poses with the learned potential PET-MAD (58 atoms): 325 s on 16 vCPUs (Intel Xeon).", "a search for a step's saddles with the learned potential PET-MAD (58 atoms): 444 s on 16 vCPUs (Intel Xeon).", "rev-vdW-DF2 search for a saddle and its ends in our DFT code, with the learned potential PET-MAD choosing the steps, 2 runs (58 atoms): 276 to 517 s each on 16 vCPUs (AMD EPYC, Intel Xeon).", "rev-vdW-DF2 relaxation of a slab in our DFT code (48 atoms): 69 s on 16 vCPUs (Intel Xeon).", "rev-vdW-DF2 single point on a slab in our DFT code, with a search for lower electronic states, 3 runs (48 to 58 atoms): 25 to 248 s each on 16 vCPUs (AMD EPYC, Intel Xeon).", "r²SCAN+rVV10 single point on a slab in our DFT code, with a search for lower electronic states, 2 runs (48 to 58 atoms): 90 to 176 s each on 16 vCPUs (AMD EPYC).", "optB88-vdW single point on a slab in our DFT code, with a search for lower electronic states, 2 runs (48 to 58 atoms): 50 to 80 s each on 16 vCPUs (AMD EPYC, Intel Xeon).", "RPBE single point on a slab in our DFT code, with a search for lower electronic states, 2 runs (48 to 58 atoms): 24 to 73 s each on 16 vCPUs (AMD EPYC, Intel Xeon).", "searches for saddles and their ends with a learned potential, and not DFT (58 atoms): 19 s on one shared H100.", "rev-vdW-DF2 force constants of an adsorbate by finite differences in our DFT code, 2 runs (58 atoms): 364 to 617 s each on 16 vCPUs (AMD EPYC, Intel Xeon)."]}